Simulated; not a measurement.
{"formula": "Y3RhB7", "space_group": "Cmcm", "property": "relaxed structure and formation energy", "method": {"name": "r²SCAN", "program": "dft", "known_error": "On alloys and other crystals with few anions or none in our tests, it missed measured formation enthalpies by 0.05 eV per atom and volumes by 1.5% on average. Its competing phases and elements may have used any of our builds. Put on one zero, their energies agreed within 0.13 meV per atom in nine of ten, but about one magnetic run in fifty ended in another state."}, "notes": ["A learned potential took the relaxation's first steps, and DFT finished it. No distortion of lower symmetry was looked for, except any that an order of spins or orbitals brings, so the crystal may be unstable against one.", "The hull is built from a list of measured and predicted phases of these elements, in the same method. Most of those were relaxed by a learned potential and then loosely by DFT, which in a few left the potential's cell as it was.", "In our tests the cohesive energies of 22 transition metals missed by 0.4 eV per atom on average, and a compound carries its elements' errors in proportion.", "The states at the Fermi level are averaged over about 0.1 eV.", "A label such as Y1 counts that element's sites, in the structure's order.", "The formation energy is relative to hcp Y (ferromagnetic in r²SCAN, unlike the real metal; the moments lower that metal by about 40 meV per Y atom), fcc Rh and α-rhombohedral B.", "Our list of phases has no other structure of this formula, so none was compared."], "structure": {"cell": {"a": 3.496, "b": 15.765, "c": 9.381}, "sites": [["Y", "4c", 0, 0.2464, 0.25], ["Y", "8f", 0, 0.1064, 0.5602], ["Rh", "4c", 0, 0.0538, 0.25], ["B", "4c", 0, 0.4574, 0.25], ["B", "8f", 0, 0.2728, 0.5345], ["B", "8f", 0, 0.3681, 0.6517], ["B", "8f", 0, 0.4792, 0.5968]], "relaxed_in": "r²SCAN", "before_relaxation": {"source": "a calculated one from the Alexandria database", "space_group": "Cmcm", "cell": {"a": 3.502, "b": 15.79, "c": 9.387}, "sites": [["Y", "4c", 0, 0.246, 0.25], ["Y", "8f", 0, 0.1064, 0.5604], ["Rh", "4c", 0, 0.0536, 0.25], ["B", "4c", 0, 0.4573, 0.25], ["B", "8f", 0, 0.2729, 0.5334], ["B", "8f", 0, 0.3676, 0.6514], ["B", "8f", 0, 0.4795, 0.5958]]}}, "values": {"formation_energy_eV_per_atom": -0.652, "energy_above_hull_meV_per_atom": 55, "cohesive_energy_eV_per_atom": 6.21, "band_gap_eV": 0.0, "states_at_fermi_level_per_eV_per_atom": 0.22, "unenhanced_sommerfeld_coefficient_mJ_per_K2_per_mol_of_atoms": 0.52, "density_g_per_cm3": 5.72, "volume_Å3_per_atom": 11.75, "magnetic_order": "none", "dimensions_of_bonding": 3, "is_polar": false, "nearest_neighbours_Å": {"B–B": 1.75, "Rh–B": 2.32, "Y–B": 2.63}, "neighbours": {"Y1": "11 B (10 at 2.68 to 2.70 and 1 at 3.33 Å), 1 Rh at 3.04 Å and 8 Y (4 at 3.41, 2 at 3.50 and 2 at 3.65 Å)", "Y2": "11 B at 2.63 to 2.73 Å, 2 Rh at 3.03 and 3.09 Å and 7 Y at 3.41 to 3.65 Å", "Rh": "10 B (6 at 2.32 and 4 at 2.33 Å) and 5 Y (2 at 3.03, 1 at 3.04 and 2 at 3.09 Å)", "B1": "2 B at 1.75 Å (110° apart), 2 Rh at 2.32 Å and 5 Y (4 at 2.69 and 1 at 3.33 Å)", "B2": "3 B (1 at 1.86 and 2 at 2.00 Å) and 6 Y at 2.63 to 2.73 Å", "B3 and B4": "3 B at 1.75 to 1.93 Å, 2 Rh at 2.32 to 2.33 Å and 4 Y at 2.65 to 2.68 Å"}, "shortest_distances_of_other_pairs_Å": {"Rh–Rh": 3.5}, "lowest_mixture_of_other_formulas": [{"formula": "Y2B5", "space_group": "P2_1/c", "share_of_atoms": 0.636, "formation_energy_eV_per_atom": -0.668, "structure_is_by_analogy": true}, {"formula": "YRhB2", "space_group": "Pnma", "share_of_atoms": 0.364, "formation_energy_eV_per_atom": -0.776, "structure_is_from": "our own calculations"}], "energy_above_that_mixture_meV_per_atom": 55}, "notes_on_the_results": {"notes": ["The relaxed crystal is itself among the listed phases, one from Alexandria.", "No lower state came from starting with parallel or opposed spins."]}, "run_times": {"relaxation_and_ground_state": ["The learned potential PET-MAD, first guess at the structure, which DFT may not use (22 atoms): 9 s on 4 vCPUs (Intel Xeon).", "r²SCAN single point, 9 runs: from 10 s (22 atoms, 144 k-points, light settings) to 73 s (22 atoms, 144 k-points, spin-polarised, light settings) on 4 vCPUs, summing to 5.9 min.", "r²SCAN single point (44 atoms, 72 k-points, spin-polarised, light settings): 4 s on one H100 GPU.", "r²SCAN single point (44 atoms, 72 k-points, spin-polarised, light settings): 22 s on 16 vCPUs (Intel Xeon).", "r²SCAN relaxation (22 atoms, 192 k-points, 6 steps): 10 s on 16 vCPUs (AMD EPYC).", "r²SCAN single point with band energies (22 atoms, 240 k-points, bands at 181 k-points): 1.7 min on 4 vCPUs (Intel Xeon Platinum 8259CL).", "Together these used 40 vCPU-minutes and 4 s of an H100."]}}